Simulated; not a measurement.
{"formula": "Cs7SbH2Br2", "space_group": "Imm2", "property": "band gap", "method": {"name": "HSE06, without phonons or spin–orbit coupling, but for the values that name the coupling", "program": "dft", "known_error": "In our tests on 150 semiconductors to which it gave 1 to 4 eV, HSE06 missed the measured gap by 0.3 eV on average, and was up to about 1 eV too narrow in ionic ones."}, "notes": ["The change that spin–orbit coupling makes to the gap is from HSE06 made self-consistent with it.", "Coordinates of k are in the reciprocal axes of the conventional cell."], "structure": {"cell": {"a": 6.766, "b": 24.082, "c": 6.858}, "sites": [["Cs", "2a", 0, 0, 0], ["Cs", "4d", 0, 0.0977, 0.4479], ["Cs", "4d", 0, 0.2368, 0.9229], ["Cs", "4d", 0, 0.4039, 0.3955], ["Sb", "2b", 0, 0.5, 0.8865], ["H", "4d", 0, 0.1164, 0.8951], ["Br", "4d", 0, 0.2501, 0.4225]], "relaxed_in": "r²SCAN+rVV10", "starting_structure": "a calculated one from the Alexandria database"}, "values": {"band_gap_eV": 1.34, "gap_type": "indirect", "valence_top_at": "zone-boundary point k = (0.5, 0, 0.5)", "conduction_bottom_at": "Γ", "least_direct_gap_eV": 1.57, "least_direct_gap_at": "Γ", "band_gap_with_spin_orbit_eV": 1.3, "least_direct_gap_with_spin_orbit_eV": 1.45}, "ground_state": {"method": "r²SCAN+rVV10", "program": "dft", "energy_above_hull_meV_per_atom": 73, "band_gap_eV": 1.04, "band_gap_with_spin_orbit_eV": 1.01, "magnetic_order": "none"}, "run_times": {"this_property": ["HSE06 single point with band energies (12 atoms, 32 k-points, bands at 3 k-points): 27 s on 32 vCPUs (Intel Xeon).", "HSE06 single point with band energies (12 atoms, 9 k-points, bands at 1 k-point): 17 s on 16 vCPUs (Intel Xeon).", "HSE06+SOC single point with band energies (12 atoms, 9 k-points, bands at 1 k-point): 91 s on 16 vCPUs (Intel Xeon).", "Together these used 43 vCPU-minutes."]}}